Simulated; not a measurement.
{"formula": "BaAg2SiSe4", "space_group": "I222", "property": "dielectric response", "method": {"name": "r²SCAN perturbation theory for the field, and r²SCAN+rVV10 finite displacements for the vibrations, at 0 K", "program": "dft", "known_error": "In our tests against measurements, in r²SCAN, electronic permittivities over 5, in transition metals' compounds, were typically 16% too high (12 crystals), and static ones under 20 in those compounds were 13% off (10, mostly measured at room temperature)."}, "notes": ["In our tests on crystals that have gaps under 1.5 eV and no Pb or Bi, the electronic permittivity was up to 40% off.", "The indices and the reflectance, at normal incidence, hold well below the gap and above the vibrations, and the polarisability is by Clausius and Mossotti's relation. A single permittivity is a mean over directions, and the single index and the reflectance follow from the mean electronic permittivity. The principal indices are listed lowest first, and the birefringence is their spread.", "Tensors have x along a and y in the plane of a and b, and a Born tensor is that of the atom at its site's listed position, with a row for each direction of the field.", "The listed frequencies are harmonic, at Γ and transverse, with each degenerate set given once. Stability away from Γ wasn't calculated.", "The static permittivity is for a cell that keeps its shape, so it leaves out any part from a piezoelectric strain.", "The remaining notes are on the crystal's structure and ground state.", "r²SCAN+rVV10 puts Cu's and Ag's filled d levels too high, so such a compound's gap is typically 0.6 to 1.1 eV too narrow, and can close."], "caution": "Some of these results are doubtful; see the notes after them.", "structure": {"cell": {"a": 7.004, "b": 7.204, "c": 8.172}, "sites": [["Ag", "4i", 0, 0, 0.3116], ["Ba", "2b", 0.5, 0, 0], ["Si", "2d", 0, 0.5, 0], ["Se", "8k", 0.1869, 0.3115, 0.8436]], "relaxed_in": "r²SCAN+rVV10", "starting_structure": "a calculated one, made by putting other elements into a structure from the Materials Project or the Crystallography Open Database and relaxing it with the learned potential PET-OMat"}, "values": {"static_permittivity": 11.6, "electronic_permittivity": 6.61, "ionic_permittivity": 4.99, "refractive_index": 2.57, "principal_refractive_indices": [2.452, 2.584, 2.672], "birefringence": 0.22, "reflectance_below_the_gap": 0.194, "electronic_polarisability_Å3_per_formula_unit": 32.1, "static_permittivity_tensor": [[11.0, 0, 0], [0, 13.6, 0], [0, 0, 10.2]], "electronic_permittivity_tensor": [[7.14, 0, 0], [0, 6.68, 0], [0, 0, 6.01]], "born_charges_e": [{"site": "Ag", "mean": 1.12, "tensor": [[1.36, -0.05, 0], [-0.2, 1.33, 0], [0, 0, 0.65]]}, {"site": "Ba", "mean": 2.79, "tensor": [[2.42, 0, 0], [0, 2.92, 0], [0, 0, 3.02]]}, {"site": "Si", "mean": 2.66, "tensor": [[2.89, 0, 0], [0, 2.31, 0], [0, 0, 2.77]]}, {"site": "Se", "mean": -1.92, "tensor": [[-2.01, 0.59, 0.14], [0.37, -1.98, -0.3], [0.04, -0.36, -1.77]]}], "infrared_active_frequencies_cm-1": [35, 43, 45, 54, 70, 98, 102, 110, 116, 138, 143, 165, 188, 199, 402, 402, 415], "permittivity_that_each_adds": [0.04, 0.09, 0.27, 0.33, 1.56, 0.27, 0.8, 0.52, 0.2, 0.01, 0.02, 0.13, 0.18, 0.05, 0.17, 0.21, 0.14], "other_optical_frequencies_cm-1": [48, 118, 152, 223], "highest_polar_longitudinal_frequency_cm-1": 429}, "ground_state": {"method": "r²SCAN+rVV10", "program": "dft", "energy_above_hull_meV_per_atom": 0, "magnetic_order": "none"}, "notes_on_the_results": {"notes": ["The least direct gap is only 0.95 eV in r²SCAN+rVV10, whose gaps are usually too narrow, so the electronic permittivity and the figures that grow with it may be too large. In our tests r²SCAN's ε∞ was 7% above measurement in GaAs, but 29% in Cu₂O, whose band edge has d states.", "Of the 4.99 that the ions add to the mean permittivity, 1.56 comes from the vibration at 70 cm⁻¹ (kinetic energy 54% Ag, 32% Se and 12% Ba), 0.80 from that at 102 cm⁻¹ (58% Ba and 36% Se) and 0.52 from that at 110 cm⁻¹ (61% Se and 38% Ba). The lowest vibration that adds 0.1 or more is at 45 cm⁻¹ (67% Ag, 17% Se and 15% Ba), and adds 0.27. The polar vibrations' mean frequency, weighted by what each adds and taken over inverse squares, is 79 cm⁻¹.", "The lowest optical vibration's kinetic energy is 40% Ba, 35% Se and 25% Ag, and the highest one's 82% Si and 18% Se."]}, "run_times": {"this_property": ["r²SCAN+rVV10 finite-difference Γ-point phonons with their ground state (8 atoms, 108 k-points): 97 s on 16 vCPUs (Intel Xeon).", "r²SCAN DFPT permittivity and Born charges with their ground state (8 atoms, 108 k-points, further k-points of its own for the field's response): 34 s on 16 vCPUs (AMD EPYC).", "Together these used 35 vCPU-minutes."]}}